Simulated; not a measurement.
{"material": "P-3m1 PtTe₂(0001) on R-3c Ti₂O₃(0001)", "family": "joints between two conductors", "design": {"substrate": "Ti2O3", "film": "PtTe2", "fit": 1}, "method": "One abrupt interface between two stoichiometric slabs in vacuum, at 0 K, with the film strained to the substrate. Indices are on the axes of each space group's standard setting. Each crystal was relaxed beforehand in r²SCAN+rVV10 in VASP. The learned potential PET-MAD ranked its faces and endings, and with D3 chose the arrangement, and but for magnetic metals and some other magnets set the film's thinning and inner displacements and each slab's far face, which DFT holds as they are. r²SCAN+rVV10 in our DFT code (PAW, 480 eV, dipole correction) relaxed up to 6 Å on each side of the interface, and the same atoms of each slab alone, for up to three pairs of endings. The values are those of the pair with the highest work of separation less the cost of its two cuts, which is the potential's less what the bare slabs gain in DFT. That pair's bare substrate is then looked up in a table, made once beforehand, of the slabs that this library's calculations relaxed for the same cut of that face. The lowest in the same cell and on the same k-mesh is taken, unless one on another mesh, or in a smaller cell that tiles this one, is clearly lower. Any with more paired anions is passed over. The table's slab is run as it stands, in this cell and on this k-mesh, and here it's 0.19 J/m² lower than the search's own. So the work of separation, the substrate's bare levels and the contact potential are that slab's. The bare film is the search's own, and may not be its lowest.", "check_against_measurements": {"summary": "The works were compared with published values for 30 pairs. The 6 pairs of solid elements, whose values rest on estimated surface energies, were 0.27 J/m² off (root mean square), but the 24 of a metal on a carbide, nitride or boride, mostly measured as liquid drops and then raised by 28% (the median by which the solid metals' calculated surface energies exceed their liquids' measured surface tensions), were 1.3 J/m² too high on average, and their differences hardly beat predicting none (1.15 against 1.26 J/m²). The work functions of 41 faces, nearly all of elements, were 0.31 eV off, and 0.11 eV too low on average. Works between other compounds, and the distance, are unchecked. About a fifth of the library was added after this comparison: most of its magnets, ordered alloys and semimetals, every crystal of over 24 atoms, and those with Pr, Nd or a noble gas.", "properties": {"work of separation": {"bar": "missed, with an error in a change of 1.18 J/m², against a bar of 0.45 and 1.44 for predicting no change", "least_change_taken_as_resolved": "1.45 J/m²"}, "contact potential": {"bar": "missed, with an error in a change of 0.41 eV, against a bar of 0.30 and 0.82 for predicting no change", "least_change_taken_as_resolved": "0.45 eV"}}}, "warnings": ["Nothing tests how far the two crystals would react in time, or whether this interface could be grown. Other faces, endings or oxygen contents can give very different values."], "caution": "Some of these results are doubtful; see the notes after them.", "substrate": {"formula": "Ti2O3", "space_group": "R-3c", "lattice_lengths_A": [5.09, 5.09, 13.769], "face": "(0001)", "cells_in_the_ending": 1, "outer_planes_before_relaxing": "Ti, O₃ at 1.0 Å, Ti at 2.0 Å, Ti at 2.3 Å", "on_the_relaxed_bare_face": "each element's outermost atom lies at a depth of 0.0 Å for Ti and 0.1 Å for O", "bare_work_function_eV": 3.94}, "film": {"formula": "PtTe2", "space_group": "P-3m1", "lattice_lengths_A": [4.042, 4.042, 5.304], "face": "(0001)", "cells_in_the_ending": 1, "outer_planes_before_relaxing": "Te, Pt at 1.4 Å, Te at 2.7 Å", "on_the_relaxed_bare_face": "each element's outermost atom lies at a depth of 0.0 Å for Te and 1.5 Å for Pt", "note": "The lattice lengths are the unstrained crystal's, and the bare levels the strained film's.", "bare_work_function_eV": 4.46}, "fit": "7 cells of PtTe₂(0001) on 4 of Ti₂O₃(0001), with [41-50] along [1-210], in 89.7 Å² and 183 atoms; the film is strained by −4.8% and −4.8% in the plane and +8.4% along its normal", "values": {"work_of_separation_J_per_m2": null, "shortest_distance_across_A": 2.65, "contact_potential_eV": 0.52}, "standard_errors": {}, "definitions": {"work_of_separation_J_per_m2": "The energy to part the interface into two relaxed slabs, with the film still strained.", "shortest_distance_across_A": "The shortest distance between an atom of the substrate and one of the film.", "contact_potential_eV": "The film's work function less the substrate's, on the bare faces that join."}, "search": ["Ti₂O₃ ends, before relaxing and in one cell of its face, in Ti, O₃ at 1.0 Å, Ti at 2.0 Å, Ti at 2.3 Å", "PtTe₂ ends, before relaxing and in one cell of its face, in Te, Pt at 1.4 Å, Te at 2.7 Å"], "other_endings": [], "bonding": "shortest distance across 2.65 Å (Te–Ti, the film's atom first); contacts within 1.17 times their covalent radii and 0.7 Å of both atoms' shortest: Te–Ti 7.8 per nm² at 2.65–3.00 Å", "structure": {"cell_A": [[10.18, 0.0, 0.0], [-5.09, 8.816, 0.0], [0.0, 0.0, 43.2]], "symbols": "Ti O O O Ti Ti O O O Ti Ti O O O Ti Ti O O O Ti Ti O O O Ti Ti O O O Ti Ti O O O Ti Ti O O O Ti Ti O O O Ti Ti O O O Ti Ti O O O Ti Ti O O O Ti Ti O O O Ti Ti O O O Ti Ti O O O Ti Ti O O O Ti Ti O O O Ti Ti O O O Ti Ti O O O Ti Ti O O O Ti Ti O O O Ti Ti O O O Ti Ti O O O Ti Ti O O O Ti Te Pt Te Te Pt Te Te Pt Te Te Pt Te Te Pt Te Te Pt Te Te Pt Te Te Pt Te Te Pt Te Te Pt Te Te Pt Te Te Pt Te Te Pt Te Te Pt Te Te Pt Te Te Pt Te Te Pt Te Te Pt Te Te Pt Te Te Pt Te Te Pt Te", "substrate_atoms": 120, "positions_from_the_learned_potential_A": [[2.55, 1.47, 6.77], [-0.8, 1.52, 7.27], [1.63, 2.95, 7.26], [-0.83, 4.35, 7.26], [0.0, 8.81, 8.31], [0.0, 2.94, 8.45], [0.8, 1.44, 9.54], [-1.64, 8.78, 9.55], [3.39, 3.0, 9.54], [2.54, 1.47, 10.56], [-0.0, 8.81, 10.83], [1.74, 0.08, 11.85], [4.15, 1.47, 11.85], [1.74, 2.86, 11.85], [-0.0, 2.94, 12.84], [2.54, 1.47, 13.15], [0.8, 4.33, 14.15], [-1.6, 2.94, 14.15], [0.8, 1.55, 14.15], [-0.01, 8.81, 15.16], [-0.0, 2.94, 15.44], [1.76, 3.0, 16.43], [1.63, 0.06, 16.39], [4.24, 1.39, 16.45], [2.52, 1.47, 17.53], [-0.02, 8.77, 17.69], [3.36, 2.89, 18.67], [0.85, 1.52, 18.6], [3.31, 0.04, 18.66], [-0.01, 2.94, 19.46], [0.0, 5.88, 6.77], [-3.35, 5.92, 7.27], [-0.91, 7.35, 7.26], [-3.37, 8.75, 7.26], [2.55, 4.4, 8.31], [-2.54, 7.35, 8.45], [-1.75, 5.85, 9.54], [0.9, 4.37, 9.55], [0.85, 7.41, 9.54], [-0.0, 5.87, 10.56], [2.54, 4.41, 10.83], [-0.8, 4.49, 11.85], [1.6, 5.88, 11.85], [-0.8, 7.26, 11.85], [-2.54, 7.35, 12.84], [-0.0, 5.88, 13.15], [-1.74, 8.73, 14.15], [-4.15, 7.35, 14.15], [-1.74, 5.96, 14.15], [2.55, 4.42, 15.16], [-2.54, 7.34, 15.44], [-0.79, 7.37, 16.44], [-0.9, 4.45, 16.44], [1.69, 5.81, 16.44], [-0.0, 5.88, 17.58], [2.53, 4.44, 17.69], [0.87, 7.3, 18.74], [-1.66, 5.92, 18.74], [0.8, 4.41, 18.73], [-2.53, 7.36, 19.46], [7.64, 1.47, 6.77], [4.29, 1.52, 7.27], [6.72, 2.95, 7.26], [4.26, 4.35, 7.26], [5.09, 8.81, 8.31], [5.09, 2.94, 8.45], [5.89, 1.44, 9.54], [3.45, 8.78, 9.55], [-1.7, 3.0, 9.54], [7.63, 1.47, 10.56], [5.09, 8.81, 10.83], [6.83, 0.08, 11.85], [9.24, 1.47, 11.85], [6.83, 2.86, 11.85], [5.09, 2.94, 12.84], [7.64, 1.47, 13.15], [5.89, 4.33, 14.15], [3.49, 2.94, 14.15], [5.89, 1.55, 14.15], [5.09, 8.81, 15.13], [5.09, 2.94, 15.43], [6.85, 2.97, 16.44], [6.7, 0.03, 16.43], [9.32, 1.38, 16.4], [7.64, 1.45, 17.53], [5.09, 8.81, 17.66], [8.5, 2.84, 18.66], [6.0, 1.45, 18.68], [3.35, 8.78, 18.59], [5.09, 2.94, 19.24], [5.09, 5.88, 6.77], [1.74, 5.92, 7.27], [4.18, 7.35, 7.26], [1.72, 8.75, 7.26], [7.64, 4.4, 8.31], [2.55, 7.35, 8.45], [3.34, 5.85, 9.54], [5.99, 4.37, 9.55], [-4.24, 7.41, 9.54], [5.09, 5.87, 10.56], [7.63, 4.41, 10.83], [4.29, 4.49, 11.85], [6.69, 5.88, 11.85], [4.29, 7.26, 11.85], [2.54, 7.35, 12.84], [5.09, 5.88, 13.15], [3.35, 8.73, 14.15], [0.94, 7.35, 14.15], [3.35, 5.96, 14.15], [7.64, 4.4, 15.16], [2.54, 7.34, 15.44], [4.33, 7.37, 16.39], [4.18, 4.45, 16.44], [6.81, 5.79, 16.43], [5.1, 5.9, 17.53], [-2.5, 4.4, 17.69], [-4.19, 7.32, 18.6], [3.48, 5.93, 18.67], [5.92, 4.46, 18.67], [2.55, 7.33, 19.46], [3.65, 7.14, 36.43], [0.01, 0.01, 34.93], [5.83, 6.72, 33.46], [3.64, 7.14, 30.56], [0.0, 0.0, 29.09], [5.82, 6.72, 27.61], [3.69, 7.14, 24.77], [-5.08, 8.82, 23.25], [5.97, 6.77, 21.71], [0.01, 5.88, 36.43], [1.46, 7.56, 34.93], [2.19, 5.47, 33.46], [0.0, 5.88, 30.56], [1.46, 7.56, 29.09], [2.19, 5.46, 27.61], [0.01, 5.88, 24.83], [1.45, 7.55, 23.34], [2.24, 5.56, 21.78], [2.92, 3.36, 36.43], [4.37, 5.05, 34.93], [5.1, 2.95, 33.46], [2.91, 3.36, 30.56], [4.37, 5.04, 29.09], [5.09, 2.94, 27.61], [2.91, 3.35, 24.79], [4.4, 5.07, 23.28], [5.1, 2.94, 21.86], [6.55, 4.62, 36.43], [-2.17, 6.3, 34.93], [-1.44, 4.21, 33.46], [6.55, 4.62, 30.56], [-2.18, 6.3, 29.09], [-1.45, 4.2, 27.61], [6.55, 4.63, 24.79], [-2.16, 6.29, 23.34], [-1.39, 4.1, 21.77], [-0.72, 2.1, 36.43], [0.74, 3.79, 34.93], [1.47, 1.69, 33.46], [-0.72, 2.1, 30.56], [0.73, 3.78, 29.09], [1.46, 1.68, 27.61], [-0.74, 2.06, 24.77], [0.73, 3.8, 23.34], [1.34, 1.78, 21.72], [-2.9, 8.4, 36.43], [3.65, 1.27, 34.93], [-0.72, 7.98, 33.46], [-2.9, 8.4, 30.56], [3.64, 1.26, 29.09], [-0.72, 7.98, 27.61], [-2.93, 8.44, 24.77], [3.6, 1.27, 23.28], [-0.83, 7.98, 21.78], [5.83, 0.85, 36.43], [7.28, 2.53, 34.93], [8.01, 0.43, 33.46], [5.82, 0.84, 30.56], [7.28, 2.52, 29.09], [8.0, 0.42, 27.61], [5.84, 0.84, 24.79], [7.3, 2.48, 23.28], [7.98, 0.27, 21.71]], "relaxed_positions_A": [[2.55, 1.47, 6.77], [-0.8, 1.52, 7.27], [1.63, 2.95, 7.26], [-0.83, 4.35, 7.26], [0.0, 8.81, 8.31], [0.0, 2.94, 8.45], [0.8, 1.44, 9.54], [-1.64, 8.78, 9.55], [3.39, 3.0, 9.54], [2.54, 1.47, 10.56], [-0.0, 8.81, 10.83], [1.74, 0.08, 11.85], [4.15, 1.47, 11.85], [1.74, 2.86, 11.85], [0.0, 2.94, 12.84], [2.54, 1.47, 13.15], [0.8, 4.33, 14.15], [-1.6, 2.94, 14.15], [0.8, 1.55, 14.15], [-0.01, 8.82, 15.13], [-0.0, 2.95, 15.45], [1.76, 3.01, 16.43], [1.62, 0.04, 16.4], [4.25, 1.38, 16.43], [2.53, 1.47, 17.48], [-0.02, 8.79, 17.71], [3.34, 2.89, 18.67], [0.85, 1.5, 18.61], [3.32, 0.07, 18.67], [-0.02, 2.94, 19.42], [0.0, 5.88, 6.77], [-3.35, 5.92, 7.27], [-0.91, 7.35, 7.26], [-3.37, 8.75, 7.26], [2.55, 4.4, 8.31], [-2.54, 7.35, 8.45], [-1.75, 5.85, 9.54], [0.9, 4.37, 9.55], [0.85, 7.41, 9.54], [-0.0, 5.87, 10.56], [2.54, 4.41, 10.83], [-0.8, 4.49, 11.85], [1.6, 5.88, 11.85], [-0.8, 7.26, 11.85], [-2.54, 7.35, 12.84], [0.0, 5.88, 13.15], [-1.74, 8.73, 14.15], [-4.15, 7.35, 14.15], [-1.74, 5.96, 14.15], [2.55, 4.41, 15.13], [-2.54, 7.34, 15.45], [-0.79, 7.39, 16.44], [-0.92, 4.44, 16.44], [1.7, 5.8, 16.44], [0.0, 5.88, 17.54], [2.53, 4.44, 17.71], [0.84, 7.3, 18.72], [-1.65, 5.9, 18.72], [0.8, 4.44, 18.72], [-2.54, 7.37, 19.42], [7.64, 1.47, 6.77], [4.29, 1.52, 7.27], [6.72, 2.95, 7.26], [4.26, 4.35, 7.26], [5.09, 8.81, 8.31], [5.09, 2.94, 8.45], [5.89, 1.44, 9.54], [3.45, 8.78, 9.55], [-1.7, 3.0, 9.54], [7.63, 1.47, 10.56], [5.09, 8.81, 10.83], [6.83, 0.08, 11.85], [9.24, 1.47, 11.85], [6.83, 2.86, 11.85], [5.09, 2.94, 12.84], [7.64, 1.47, 13.15], [5.89, 4.33, 14.15], [3.49, 2.94, 14.15], [5.89, 1.55, 14.15], [5.09, 8.82, 15.11], [5.09, 2.94, 15.44], [6.85, 3.0, 16.44], [6.69, 0.02, 16.43], [9.33, 1.38, 16.4], [7.64, 1.45, 17.47], [5.09, 8.82, 17.68], [8.46, 2.85, 18.67], [6.0, 1.45, 18.67], [3.36, 8.81, 18.61], [5.09, 2.94, 19.23], [5.09, 5.88, 6.77], [1.74, 5.92, 7.27], [4.18, 7.35, 7.26], [1.72, 8.75, 7.26], [7.64, 4.4, 8.31], [2.55, 7.35, 8.45], [3.34, 5.85, 9.54], [5.99, 4.37, 9.55], [-4.24, 7.41, 9.54], [5.09, 5.87, 10.56], [7.63, 4.41, 10.83], [4.29, 4.49, 11.85], [6.69, 5.88, 11.85], [4.29, 7.26, 11.85], [2.54, 7.35, 12.84], [5.09, 5.88, 13.15], [3.35, 8.73, 14.15], [0.94, 7.35, 14.15], [3.35, 5.96, 14.15], [7.64, 4.41, 15.13], [2.54, 7.34, 15.45], [4.32, 7.39, 16.4], [4.16, 4.43, 16.44], [6.81, 5.79, 16.43], [5.1, 5.89, 17.48], [-2.51, 4.41, 17.7], [-4.22, 7.33, 18.61], [3.48, 5.91, 18.68], [5.93, 4.48, 18.67], [2.56, 7.33, 19.43], [3.61, 7.17, 36.42], [-0.02, 0.04, 34.92], [5.79, 6.76, 33.45], [3.61, 7.17, 30.55], [-0.03, 0.04, 29.08], [5.79, 6.75, 27.6], [3.69, 7.14, 24.76], [-5.09, 8.82, 23.26], [5.96, 6.75, 21.77], [-0.02, 5.92, 36.42], [1.43, 7.6, 34.92], [2.16, 5.5, 33.45], [-0.03, 5.91, 30.55], [1.42, 7.59, 29.08], [2.15, 5.49, 27.6], [0.0, 5.89, 24.85], [1.46, 7.55, 23.38], [2.22, 5.54, 21.82], [2.88, 3.4, 36.42], [4.34, 5.08, 34.92], [5.07, 2.98, 33.45], [2.88, 3.4, 30.55], [4.33, 5.07, 29.08], [5.06, 2.98, 27.6], [2.9, 3.34, 24.8], [4.38, 5.06, 23.33], [5.1, 2.94, 21.88], [6.52, 4.66, 36.42], [-2.21, 6.34, 34.92], [-1.48, 4.24, 33.45], [6.51, 4.65, 30.55], [-2.21, 6.33, 29.08], [-1.48, 4.23, 27.6], [6.55, 4.65, 24.81], [-2.17, 6.31, 23.39], [-1.39, 4.12, 21.81], [-0.75, 2.14, 36.42], [0.7, 3.82, 34.92], [1.43, 1.72, 33.45], [-0.76, 2.14, 30.55], [0.7, 3.81, 29.08], [1.42, 1.72, 27.6], [-0.75, 2.07, 24.76], [0.72, 3.8, 23.38], [1.36, 1.78, 21.77], [-2.93, 8.43, 36.42], [3.61, 1.3, 34.92], [-0.75, 8.02, 33.45], [-2.94, 8.43, 30.55], [3.61, 1.3, 29.08], [-0.76, 8.01, 27.6], [-2.94, 8.46, 24.77], [3.61, 1.27, 23.31], [-0.82, 7.96, 21.81], [5.79, 0.88, 36.42], [7.25, 2.56, 34.92], [7.97, 0.46, 33.45], [5.79, 0.88, 30.55], [7.24, 2.56, 29.08], [7.97, 0.46, 27.6], [5.84, 0.84, 24.79], [7.29, 2.5, 23.31], [7.97, 0.28, 21.76]], "largest_force_eV_per_A": 0.033}, "notes_on_the_results": {"warnings": ["Alone, the slab of Ti₂O₃ has rearranged, moving an atom of Ti by 1.7 Å. Its bare levels are that slab's, and the work is measured against it.", "The method joins the film to the table's slab again only where under 0.5 J/m² of work is left, so this joined cell is the search's own, and may not be the lowest. A lower one would have a higher work, and could have another line-up and dipole.", "The comparison with measurements had each search's own bare slabs and joined cell, so it doesn't test a work that is found this way."], "why_null": "Values of work_of_separation_J_per_m2 that aren't known to be sound are left out."}, "run_times": ["structure search with the learned potential PET-MAD and D3 (183 atoms): 446 s on 16 vCPUs (AMD EPYC).", "r²SCAN+rVV10 relaxation of a slab in our DFT code, 2 runs (63 to 183 atoms): 117 to 1,277 s each on 16 vCPUs (Intel Xeon).", "r²SCAN+rVV10 single point of a slab in our DFT code (183 atoms): 377 s on 60 vCPUs (Intel Xeon).", "r²SCAN+rVV10 relaxation of a slab in our DFT code (120 atoms): 479 s on 16 vCPUs (AMD EPYC).", "r²SCAN+rVV10 single point of a slab in our DFT code (120 atoms): 617 s on 16 vCPUs (AMD EPYC).", "r²SCAN+rVV10 single point of a slab in our DFT code (63 atoms): 163 s on 16 vCPUs (Intel Xeon).", "r²SCAN+rVV10 single point of the table's slab in our DFT code (120 atoms): 151 s on 16 vCPUs (AMD EPYC)."]}